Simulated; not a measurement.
{"formula": "Zn4MnTe4Se", "space_group": "I-4", "property": "orbital make-up of the electronic states", "method": {"name": "r²SCAN+rVV10, with Löwdin's projections of the states", "program": "our DFT code", "known_error": "In our tests on 61 crystals, our DFT code and VASP agreed within 0.05 eV on a centre and 1 point on a share nine times in ten, but another choice of orbitals often changes a share by 10 to 60% of itself, and typically moves a centre by 0.1 eV, or by 0.3 for an early metal's d and 0.7 for a metal's p."}, "notes": ["Our DFT code projects the states on free atoms' orbitals, made orthogonal by Löwdin's method, and our own script averages over energy, so counts and shares are approximate.", "A shell's centre is the mean energy of the middle 80% of its filled states, over all its element's atoms, and its marks are the means around their 10% and 90% points. Its count includes its share of the bonds, so a formally empty shell has one too.", "In our tests against measurement (in arXiv:1505.05245 and arXiv:2007.11150), r²SCAN put the d states of Zn and Cd 1.6 to 3.2 eV too high.", "Energies are from the valence-band top, and states are counted down to −12 eV, or −17 for Zn 3d, Te 5s, Te 5p and Se 4p. A shell may have gaps between its marks, so its centre is a mean and needn't be a level. Weight in a distant band can pull a mark far out, and the centre too.", "The shares of the highest filled and the lowest empty state are means over any states that are degenerate with them. Those within 0.3 eV can differ, since a flatter band nearby can outweigh that state.", "The rest of the states lies in shells that aren't named, such as most elements' outer s, or in no orbital, as between the atoms. At the lowest empty state it is so large that the named shells are a poor description. Most metals' empty p shells aren't projected on, so their neighbours' counts and shares take in part of that weight.", "These states are calculated without spin–orbit coupling, which would split Se 4p and Te 5p.", "The remaining notes are on the crystal's structure and ground state.", "Without a U, the gap in r²SCAN+rVV10 of a compound with moments on an open d shell can be several times too narrow.", "With spin–orbit coupling a gap in r²SCAN+rVV10 is usually too narrow, so it needn't be nearer the real one than the gap without.", "r²SCAN+rVV10 can choose the wrong magnetic order, or give one to a crystal that really has none."], "caution": "The crystal's structure or ground state is in some doubt; see the notes after the results.", "structure": {"cell": {"a": 9.534, "c": 6.04}, "sites": [["Zn", "8g", 0.0953, 0.3108, 0.4849], ["Mn", "2a", 0, 0, 0], ["Te", "8g", 0.1028, 0.7927, 0.7426], ["Se", "2c", 0, 0.5, 0.25]], "relaxed_in": "r²SCAN+rVV10", "starting_structure": "a calculated one, made by putting other elements into a structure from the Materials Project or the Crystallography Open Database and relaxing it with the learned potential PET-OMat"}, "values": {"filled_shells": {"Zn 3d": {"electrons_per_atom": 10.0, "centre_eV": -6.82, "lower_mark_eV": -7.0, "upper_mark_eV": -6.6}, "Mn 3d": {"electrons_per_atom": 5.4, "centre_eV": -2.96, "lower_mark_eV": -3.8, "upper_mark_eV": -1.2}, "Te 5s": {"electrons_per_atom": 1.9, "centre_eV": -11.04, "lower_mark_eV": -11.5, "upper_mark_eV": -8.1}, "Te 5p": {"electrons_per_atom": 5.0, "centre_eV": -2.33, "lower_mark_eV": -4.9, "upper_mark_eV": -0.7}, "Se 4p": {"electrons_per_atom": 5.1, "centre_eV": -2.99, "lower_mark_eV": -5.7, "upper_mark_eV": -1.2}}, "shares_within_0.3_eV_of_the_valence_band_top_percent": {"Te 5p": 72, "Mn 3d": 11, "Se 4p": 9, "Zn 3d": 3, "the rest": 5}, "shares_within_0.3_eV_of_the_conduction_band_bottom_percent": {"Mn 3d": 64, "Te 5p": 5, "Se 4p": 2, "Te 5s": 1, "the rest": 28}, "shares_of_the_highest_filled_state_percent": {"Te 5p": 70, "Mn 3d": 12, "Se 4p": 11, "Zn 3d": 3, "the rest": 3}, "shares_of_the_lowest_empty_state_percent": {"Te 5s": 24, "Te 5p": 3, "the rest": 72}}, "ground_state": {"method": "r²SCAN+rVV10", "program": "our DFT code", "energy_above_hull_meV_per_atom": 38, "magnetic_order": "antiferromagnetic"}, "notes_on_the_results": {"notes": ["The remaining notes are on the crystal's structure and ground state.", "The ground state's band edges weren't searched for again with spin–orbit coupling, so its gap with that may be too wide."]}, "run_times": {"this_property": ["Our DFT code, r²SCAN+rVV10 single point with density of states (20 atoms, 36 k-points, 324-point k-mesh for the density of states, spin-polarised): 79 s on 16 vCPUs (AMD EPYC)."]}}